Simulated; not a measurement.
{"formula": "SrMg2PtGe", "space_group": "I4mm", "property": "Bader charges", "method": {"name": "r²SCAN, with Bader's analysis of the density", "program": "our DFT code", "known_error": "In our tests on over 100 crystals, our DFT code's and VASP's mean charges of an element differed by 0.01 e in the median, and by about 0.3 e at most, in perchlorates, where our DFT code's match a calculation with all the electrons."}, "notes": ["A Bader charge is not an oxidation state: in a salt it's usually smaller, and in an alloy it also counts how the atoms share the space.", "Our own script averages the atoms' charges, and gives any maximum of the density on a bond between two like atoms of a non-metal or metalloid to those atoms.", "Electrons between the atoms, as in an electride, count as an atom's unless the density has a maximum there.", "The values leave out spin–orbit coupling."], "structure": {"cell": {"a": 4.455, "c": 11.32}, "sites": [["Sr", "2a", 0, 0, 0], ["Mg", "4b", 0, 0.5, 0.2474], ["Pt", "2a", 0, 0, 0.3829], ["Ge", "2a", 0, 0, 0.6016]], "relaxed_in": "r²SCAN", "starting_structure": "a calculated one from the Open Quantum Materials Database"}, "values": {"mean_charges_e": {"Sr": 1.4, "Mg": 1.49, "Pt": -2.47, "Ge": -1.93}, "mean_basin_volumes_Å3": {"Sr": 19.7, "Mg": 7.2, "Pt": 41.1, "Ge": 37.1}}, "ground_state": {"method": "r²SCAN", "program": "our DFT code", "energy_above_hull_meV_per_atom": 50, "magnetic_order": "none"}, "run_times": {"this_property": ["Our DFT code, r²SCAN single point with Bader charges (5 atoms, 864 k-points): 30 s on 4 vCPUs (Intel Xeon)."]}}